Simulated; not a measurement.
{"formula": "Fe3SnGe", "space_group": "R-3m", "property": "surface energy and work function", "of": {"face": "(1 0 -1 1)", "termination": "FeGe, with Sn at 0.92 Å beneath it as cut"}, "method": {"name": "r²SCAN on a slab", "program": "dft", "known_error": "In our r²SCAN tests on four faces of Fe and Ni, work functions were 0.25 to 1.0 eV too low, and Fe's mean surface energy matched measurement; other magnets' are untested."}, "notes": ["The slab was started in the crystal's magnetic order, and no other was tried at the face.", "The surface stress is rough: in our test on one face of a metal, it went from 0.8 to 1.9 N/m with the mesh and the thickness.", "The moments are sizes, for each element's outermost atoms, however deep those lie. Each is within a sphere whose radius is about 0.4 of its atom's shortest bond, so a change in that bond at the face changes the value by that alone.", "The cut breaks 16.9 Fe–Ge (2.55 to 2.60 Å), 11.3 Fe–Fe (2.60 Å), 5.6 Fe–Sn (2.72 Å) and 2.8 Sn–Sn (2.95 Å) bonds per nm², for the two new faces together.", "The slab is bare and stoichiometric. A learned potential (PET-OMat) chose its cut and starting positions, from which r²SCAN relaxed it. A reconstruction may have been missed, and no other thickness was tried.", "The values leave out spin–orbit coupling.", "The remaining notes are on the crystal's structure and ground state.", "r²SCAN puts the magnetic metals Cr, Fe and Co too low in energy beside many of their compounds, so one that has been made can seem unstable, most of all where that element is among its competing phases. r²SCAN puts grey tin, the reference for Sn, about 0.1 eV per atom too far below white tin, the metal (against the real difference in Mehl et al., arXiv:2010.07168). So a metal's formation energy can be about 0.1 eV too high for each Sn atom, as our fit to measured intermetallics also finds, with a wide scatter. That changes its energy above the hull only where elemental Sn is a competing phase.", "r²SCAN can give a metal moments that are too large, or that the real one lacks, and can choose the wrong order."], "structure": {"cell": {"a": 5.101, "c": 20.355}, "sites": [["Fe", "18h", 0.1634, 0.8366, 0.4462], ["Sn", "6c", 0, 0, 0.3317], ["Ge", "6c", 0, 0, 0.116]], "relaxed_in": "r²SCAN", "starting_structure": "a calculated one, made by putting other elements into a structure from the Materials Project or the Crystallography Open Database and relaxing it with the learned potential PET-OMat", "slab": {"atoms": 30, "thickness_A": 13.0, "surface_cell": {"a": 5.1, "b": 7.4, "gamma": 110.2}}}, "values": {"surface_energy_J_per_m2": 1.21, "work_function_eV": 4.62, "tensile_surface_stress_averaged_over_directions_N_per_m": 2.3, "outer_atoms_move_out_from_slab_middle_A": {"Fe": -0.02, "Ge": 0.12}, "moment_within_spheres_of_topmost_atoms_μB": {"Fe": 2.9}, "their_moment_within_spheres_in_the_crystal_μB": {"Fe": 2.57}}, "ground_state": {"method": "r²SCAN", "program": "dft", "energy_above_hull_meV_per_atom": 66, "magnetic_order": "ferromagnetic"}, "run_times": {"this_property": ["The learned potential PET-OMat, first guess at the structure, which DFT may not use (10 atoms): 11 s on 4 vCPUs (AMD EPYC).", "The learned potential PET-OMat, screening and relaxations of candidate slabs, 3 runs (at most 96 atoms): from 39 s (1 face) to 1.9 min (12 faces) on 16 vCPUs, summing to 3.8 min.", "r²SCAN relaxation in a fixed cell, 4 runs (spin-polarised, cell with vacuum): from 46 s (20 atoms, 64 k-points, 5 steps) to 3.1 min (40 atoms, 40 k-points, 7 steps) on 16 vCPUs (AMD EPYC), summing to 8.3 min.", "r²SCAN single point, 8 runs (spin-polarised): from 36 s (20 atoms, 121 k-points, cell with vacuum) to 3.2 min (20 atoms, 770 k-points) on 16 vCPUs (AMD EPYC), summing to 14 min.", "Together these used 7.1 vCPU-hours.", "These runs were for 4 cuts of its faces together."]}}